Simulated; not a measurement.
{"title": "C₂H₅* + H* → C₂H₆(g), at two bonded surface atoms (In–C₂H₅ and N–H) on InN(11-20)", "sort": "recombinative desorption", "process": "epitaxy on InN from the vapour, or its doping, pretreatment or contamination", "equation": "C₂H₅* + H* → C₂H₆(g)", "surface": "InN(11-20): the unreconstructed a-plane. It is clean but for the reacting site. The site is two bonded surface atoms (In and N), of which the first bears C₂H₅ and the second H. In the equation, * marks a group on the surface.", "series": [{"series": "recombinative desorption, as the crystal changes (reaction: C₂H₅* + H* → C₂H₆(g); face: (11-20); cover of the other sites: none; site: two bonded surface atoms)", "what_changes": "the crystal", "here": "InN, at two bonded surface atoms (In–C₂H₅ and N–H)"}, {"series": "recombinative desorption, as the reaction changes (crystal: InN; face: (11-20); cover of the other sites: none; site: two bonded surface atoms)", "what_changes": "the reaction", "here": "C₂H₅* + H* → C₂H₆(g), at two bonded surface atoms (In–C₂H₅ and N–H)"}, {"series": "recombinative desorption, as the face changes (reaction: C₂H₅* + H* → C₂H₆(g); crystal: InN; cover of the other sites: none; at two bonded surface atoms (In–C₂H₅ and N–H))", "what_changes": "the face", "here": "(11-20)"}], "method": {"slab": "The slab has 5 atomic layers, and was built at the bulk's r²SCAN+rVV10 lattice constants. Its lowest layer is held, as is the underside's ending of H. The top's reconstruction and cover were chosen, and weren't tested against others. For this record DFT relaxed all but the 32 held atoms of the slab's 104 (In₄₀C₂H₂₂N₄₀), in a periodic cell of 12.25 by 11.41 Å at 90° (1.40 nm²) that is 25 Å high.", "dft": "Plane-wave PAW DFT in our DFT code, with a cutoff of 510 eV (around which the plane waves fade out), a 2×2 mesh of k-points shifted from Γ by 0.5 and 0.5 of a step, Gaussian smearing of 0.02 eV and a dipole correction. Each gas is one molecule in a box, at the same cutoff. Structures were converged on r²SCAN+rVV10's own forces, to 0.03 eV/Å unless a doubt says otherwise, by our optimiser, in which a learned potential only chooses the next point. Each energy is then a single point with a search for lower electronic states, magnetic ones included. The values in HSE06-D3(BJ), rev-vdW-DF2, RPBE and ωB97M-V are such single points on r²SCAN+rVV10's structures, and not those methods' own minima or saddles. RPBE has no dispersion term, so can put a state that dispersion binds, as it does a large adsorbed molecule, far too high.", "search": "Paths were searched with the potential PET-MAD (PET-MAD-S 1.6, learned from r²SCAN without spin), with D3(BJ) added. From 1 choice of reacting atoms it relaxed 106 poses with the bonds half made, tried to climb from 16 of them to saddles, and drove the bonds from 10 other starts, and found 23 paths, repeats included. 4 of the lowest paths were then tried in DFT. The record gives one that runs downhill from the gas if there is one, and otherwise the lowest, preferring those without side reactions. Each saddle has a negative curvature in DFT, and was followed down on both sides. A lower path, or another reaction altogether, may exist.", "zero_point_terms": "They are harmonic, from the vibrations of 14 atoms at and around the reacting bonds, with all the others held. Each is for r²SCAN+rVV10's own states, and needn't suit a method whose value is between others.", "warnings": "The optimiser's points go through the program's interface for dynamics, which can warn of a trajectory's energy whenever the search jumps to an unrelated structure. A real change of electronic state at a given structure shows against its single point, and is then listed as a doubt."}, "known_errors": ["This sort of step missed our check against measurements. Against 6 measured barriers to the desorption of H₂ from Si, Ge and diamond, and of HCl and HBr from Ge, with zero-point terms added and the lowest of our mechanisms for each, r²SCAN+rVV10 was off by 0.33 eV on average (15% of their mean size), and too high in 4. On the same structures the error was 0.34 eV (15%) in HSE06-D3(BJ), 0.43 eV (19%) in rev-vdW-DF2, 0.49 eV (21%) in RPBE. Of 8 differences over 0.3 eV between those cases, r²SCAN+rVV10 had the right sign in 8, and was off by 0.63 eV (39%) on average. Most of the references rest on desorption peaks with an assumed prefactor, and are uncertain by about 15%. The largest misses, on diamond, are each for one mechanism. ", "In 94 random steps of this kind, a second search with two to four times the tries found a path more than 0.1 eV lower, or one with no barrier, in 6, where barriers averaged 1.0 eV. Six slower ones hadn't ended, and neither search can find a mechanism that wasn't among its routes.", "On our structures, mostly of non-metals, VASP's single points repeated 133 of r²SCAN+rVV10's barriers to 0.008 eV on average (1% of their mean size), and 159 reaction energies to 0.012 eV (1%). A finer k-mesh moved such values by under 0.01 eV on average (under 1%), and by 0.17 eV at most.", "Energies are electronic ones, extrapolated to no smearing, with no zero-point, thermal or entropy terms and no spin–orbit coupling. They hold for this slab and coverage, and the slab's size wasn't varied for this case."], "reacting_bonds": {"site_and_mechanism": "the two groups join and leave", "bonds_to_form": ["C98–H97"], "bonds_to_break": ["In10–C98", "N7–H97"]}, "outcome": "Two saddles were found on the path.", "values": [{"quantity": "barrier", "definition": "The energy of saddle 1 less that of the surface before the step. It's the path's largest rise from a minimum to a later saddle.", "eV": {"r²SCAN+rVV10": 1.75, "HSE06-D3(BJ)": 1.89, "rev-vdW-DF2": 1.69, "RPBE": 1.7}, "agreement": "The slab's 3 methods with dispersion span 0.20 eV, or 11% of r²SCAN+rVV10's value.", "zero_point_term_to_add_eV": {"r²SCAN+rVV10": -0.04}}, {"quantity": "reverse barrier, out of an earlier well", "definition": "The energy of saddle 1 less that of intermediate 1. It's the largest such rise on the way back from the path's end. Intermediate 1 comes before the step's own change is complete, and from the path's end back to it the largest rise is only 0.91 eV in r²SCAN+rVV10.", "eV": {"r²SCAN+rVV10": 1.55, "HSE06-D3(BJ)": 1.65, "rev-vdW-DF2": 1.51, "RPBE": 1.48}, "agreement": "The slab's 3 methods with dispersion span 0.14 eV, or 9% of r²SCAN+rVV10's value.", "zero_point_term_to_add_eV": {"r²SCAN+rVV10": -0.04}}, {"quantity": "reaction energy", "definition": "The energy of the products apart less that of the surface before the step. It's negative where the step releases energy. The surface after is the lowest of 2 relaxed forms.", "eV": {"r²SCAN+rVV10": 1.05, "HSE06-D3(BJ)": 1.17, "rev-vdW-DF2": 0.91, "RPBE": 0.4}, "agreement": "The slab's 3 methods with dispersion agree on the sign, and span 0.26 eV, or 25% of r²SCAN+rVV10's value. RPBE, without dispersion, has the same sign as r²SCAN+rVV10.", "zero_point_term_to_add_eV": {"r²SCAN+rVV10": -0.02}}, {"quantity": "reaction energy before anything leaves", "definition": "The energy of the path's end less that of the surface before the step.", "eV": {"r²SCAN+rVV10": 0.69, "HSE06-D3(BJ)": 0.78, "rev-vdW-DF2": 0.66, "RPBE": 0.59}, "agreement": "The slab's 3 methods with dispersion agree on the sign, and span 0.12 eV, or 17% of r²SCAN+rVV10's value. RPBE, without dispersion, has the same sign as r²SCAN+rVV10.", "zero_point_term_to_add_eV": {"r²SCAN+rVV10": 0.01}}, {"quantity": "desorption energy of what leaves", "definition": "The energy of the products apart less that of the path's end. It includes the surface's relaxation afterwards, and no barrier to it was searched for.", "eV": {"r²SCAN+rVV10": 0.36, "HSE06-D3(BJ)": 0.38, "rev-vdW-DF2": 0.25, "RPBE": -0.19}, "agreement": "The slab's 3 methods with dispersion agree on the sign, and span 0.13 eV, or 36% of r²SCAN+rVV10's value. RPBE, without dispersion, has the opposite sign to r²SCAN+rVV10.", "zero_point_term_to_add_eV": {"r²SCAN+rVV10": -0.03}}], "rate_constants": {"about": "log₁₀ of rates in s⁻¹ over one saddle at one site, by harmonic transition-state theory. Each takes its method's energies, and r²SCAN+rVV10's quantum vibrations of the atoms that the zero-point terms cover, with those under 50 cm⁻¹ raised to that. The spread is that of the methods with dispersion. It isn't the whole error, since tunnelling, other paths, anharmonic motion and the other atoms' entropy are left out. None is given where a barrier is too low for the theory, or from a molecule that the method binds by under 3kT. They haven't been checked against measurements, and aren't rates of growth or etching.", "tables": [{"of": "From the surface before the step over saddle 1.", "rates": [{"celsius": 400, "log10_per_second": {"r²SCAN+rVV10": -0.1, "HSE06-D3(BJ)": -1.2, "rev-vdW-DF2": 0.3, "RPBE": 0.2}, "spread_in_decades": 1.5}, {"celsius": 550, "log10_per_second": {"r²SCAN+rVV10": 2.2, "HSE06-D3(BJ)": 1.4, "rev-vdW-DF2": 2.6, "RPBE": 2.5}, "spread_in_decades": 1.2}, {"celsius": 700, "log10_per_second": {"r²SCAN+rVV10": 3.9, "HSE06-D3(BJ)": 3.2, "rev-vdW-DF2": 4.1, "RPBE": 4.1}, "spread_in_decades": 0.9}]}, {"of": "Backwards from intermediate 1 over saddle 1.", "rates": [{"celsius": 400, "log10_per_second": {"r²SCAN+rVV10": 1.3, "HSE06-D3(BJ)": 0.5, "rev-vdW-DF2": 1.6, "RPBE": null}, "spread_in_decades": 1.1}, {"celsius": 550, "log10_per_second": {"r²SCAN+rVV10": 3.4, "HSE06-D3(BJ)": 2.8, "rev-vdW-DF2": 3.6, "RPBE": null}, "spread_in_decades": 0.8}, {"celsius": 700, "log10_per_second": {"r²SCAN+rVV10": 4.8, "HSE06-D3(BJ)": 4.3, "rev-vdW-DF2": 5.0, "RPBE": null}, "spread_in_decades": 0.7}]}]}, "notes": ["Where two minima follow each other on the path, the saddle between them wasn't located. They can differ in conformation or in bonding."], "states": {"about": "All of these are r²SCAN+rVV10's, unless a key names another method. An atom's number is its place in the cell, and a bonded neighbour is any atom within about 1.3 times the sum of the covalent radii, which at a saddle can be a mere contact. Energies count from the surface before the step, with any arriving gas far away. An imaginary wavenumber is from DFT's curvature along a direction that the optimiser's model gave, so its size is a lower limit. A slab's gap and edges are those of the whole thin slab at its k-points, surface states and underside included, so they aren't the material's own. Those points omit Γ, so they can overstate even the slab's gap, and serve only to compare states. Where a molecule has no bound empty level, its LUMO is a state of its box. The dipole is the whole cell's, and is positive where its positive end is on top.", "in_order": [{"state": "the surface before the step", "is": "a minimum", "energy_eV": 0.0, "lengths_Å": {"C98–H97": 3.71, "In10–C98": 2.18, "N7–H97": 1.02}, "bonded_neighbours_Å": {"N7": "H97 1.02, In5 2.12, In25 2.17, In10 2.28", "In10": "N12 2.11, N24 2.21, N7 2.28, C98 2.18", "H97": "N7 1.02", "C98": "H104 1.09, H103 1.09, C99 1.53, In10 2.18"}, "bader_charges_e": {"N7": -1.4, "In10": 1.45, "H97": 0.34, "C98": -0.3}, "gap_eV": {"r²SCAN+rVV10": 1.24, "HSE06-D3(BJ)": 1.89}, "band_edges_from_the_vacuum_eV": {"r²SCAN+rVV10": {"highest_filled": -5.22, "lowest_empty": -3.97}, "HSE06-D3(BJ)": {"highest_filled": -5.6, "lowest_empty": -3.71}}, "dipole_e_Å": 0.45}, {"state": "the path's start", "is": "a minimum", "energy_eV": 0.0, "lengths_Å": {"C98–H97": 3.69, "In10–C98": 2.18, "N7–H97": 1.02}}, {"state": "saddle 1", "is": "a saddle", "energy_eV": 1.75, "lengths_Å": {"C98–H97": 2.42, "In10–C98": 2.54, "N7–H97": 1.02}, "angles_deg": {"In10–C98–H97": 63, "N7–H97–C98": 117}, "imaginary_wavenumber_per_cm": 261, "bonded_neighbours_Å": {"N7": "H97 1.02, In5 2.11, In25 2.17, In10 2.20", "In10": "N12 2.07, N7 2.20, N24 2.24, C98 2.54", "H97": "N7 1.02", "C98": "H104 1.10, H103 1.10, C99 1.53, In10 2.54"}, "bader_charges_e": {"N7": -1.4, "In10": 1.46, "H97": 0.36, "C98": -0.36}, "gap_eV": {"r²SCAN+rVV10": 0.91, "HSE06-D3(BJ)": 1.49}, "dipole_e_Å": 0.49}, {"state": "intermediate 1", "is": "a minimum", "energy_eV": 0.2, "lengths_Å": {"C98–H97": 2.71, "In10–C98": 4.08, "N7–H97": 1.02}, "bonded_neighbours_Å": {"N7": "H97 1.02, In5 2.14, In10 2.16, In25 2.23", "In10": "N12 2.03, N24 2.12, N7 2.16", "H97": "N7 1.02", "C98": "H104 1.10, H103 1.10, C99 1.53, In13 2.19"}, "bader_charges_e": {"N7": -1.4, "In10": 1.41, "H97": 0.37, "C98": -0.3}, "gap_eV": {"r²SCAN+rVV10": 1.22, "HSE06-D3(BJ)": 1.85}, "dipole_e_Å": 0.45, "other_bonds_since_the_reactants": "In13–C98 formed"}, {"state": "intermediate 2", "is": "a minimum", "energy_eV": 0.23, "lengths_Å": {"C98–H97": 2.66, "In10–C98": 4.02, "N7–H97": 1.02}, "other_bonds_since_the_reactants": "In13–C98 formed"}, {"state": "saddle 2", "is": "a saddle", "energy_eV": 1.6, "lengths_Å": {"C98–H97": 1.41, "In10–C98": 3.64, "N7–H97": 1.35}, "angles_deg": {"In10–C98–H97": 35, "N7–H97–C98": 169}, "imaginary_wavenumber_per_cm": 1448, "bonded_neighbours_Å": {"N7": "H97 1.35, In5 2.11, In10 2.12, In25 2.18", "In10": "N12 2.04, N24 2.11, N7 2.12", "H97": "N7 1.35", "C98": "H104 1.10, H103 1.11, C99 1.53, In13 2.48"}, "bader_charges_e": {"N7": -1.44, "In10": 1.42, "H97": 0.37, "C98": -0.36}, "gap_eV": {"r²SCAN+rVV10": 1.32, "HSE06-D3(BJ)": 1.95}, "dipole_e_Å": 0.51, "other_bonds_since_the_reactants": "In13–C98 formed"}, {"state": "the path's end", "is": "a minimum", "energy_eV": 0.69, "lengths_Å": {"C98–H97": 1.1, "In10–C98": 4.21, "N7–H97": 2.66}, "bonded_neighbours_Å": {"N7": "In5 2.06, In10 2.08, In25 2.14", "In10": "N12 2.06, N7 2.08, N24 2.14", "H97": "C98 1.10", "C98": "H104 1.09, H103 1.10, H97 1.10, C99 1.52"}, "bader_charges_e": {"N7": -1.43, "In10": 1.43, "H97": -0.02, "C98": 0.0}, "gap_eV": {"r²SCAN+rVV10": 1.5, "HSE06-D3(BJ)": 2.14}, "dipole_e_Å": 0.55}, {"state": "the surface after the step", "is": "a minimum", "bonded_neighbours_Å": {"N7": "In5 2.06, In10 2.08, In25 2.14", "In10": "N12 2.06, N7 2.08, N24 2.14"}, "bader_charges_e": {"N7": -1.43, "In10": 1.43}, "gap_eV": {"r²SCAN+rVV10": 1.49, "HSE06-D3(BJ)": 2.12}, "band_edges_from_the_vacuum_eV": {"r²SCAN+rVV10": {"highest_filled": -5.56, "lowest_empty": -4.07}, "HSE06-D3(BJ)": {"highest_filled": -5.89, "lowest_empty": -3.77}}, "dipole_e_Å": 0.4}, {"state": "the leaving gas", "is": "a molecule of C₂H₆", "lengths_Å": {"C98–H97": 1.09}, "bonded_neighbours_Å": {"H97": "C98 1.09", "C98": "H97 1.09, H104 1.09, H103 1.09, C99 1.52"}, "bader_charges_e": {"H97": -0.02, "C98": 0.06}, "homo_lumo_gap_eV": {"r²SCAN+rVV10": 8.38, "HSE06-D3(BJ)": 8.79}}]}, "structures": {"about": "Positions in Å of the reacting groups and the atoms that hold them, with the vacuum along +z. The slab is periodic in its plane, so two bonded atoms may be printed a cell apart. The minima and saddles are r²SCAN+rVV10's.", "the path's start": "In5 5.31 2.94 14.32; N7 5.15 5.04 14.48; In10 7.29 5.79 14.74; N12 7.16 7.88 14.51; In13 5.31 8.72 14.30; N24 8.12 5.06 12.81; In25 4.08 5.77 12.74; H97 4.64 5.31 15.32; C98 8.08 5.03 16.62; C99 9.08 5.99 17.26; H100 9.41 5.63 18.24; H101 9.97 6.09 16.63; H102 8.65 6.98 17.40; H103 7.22 4.85 17.27; H104 8.53 4.05 16.41", "saddle 1": "In5 5.30 2.80 14.29; N7 5.05 4.89 14.38; In10 6.90 6.07 14.61; N12 7.32 8.09 14.42; In13 5.30 8.65 14.48; N24 8.04 5.09 12.94; In25 4.01 5.75 12.68; H97 4.54 5.17 15.22; C98 5.55 6.87 16.61; C99 6.16 7.93 17.52; H100 5.92 7.76 18.58; H101 7.25 7.95 17.44; H102 5.83 8.94 17.27; H103 4.46 6.95 16.56; H104 5.72 5.86 17.03", "saddle 2": "In5 5.27 3.07 14.35; N7 5.10 5.16 14.53; In10 7.07 5.92 14.30; N12 7.20 7.95 14.54; In13 5.17 8.56 14.51; N24 8.17 5.02 12.74; In25 4.05 5.77 12.71; H97 4.67 6.19 15.28; C98 4.25 7.10 16.28; C99 5.20 6.71 17.42; H100 4.77 6.90 18.41; H101 5.44 5.65 17.36; H102 6.14 7.26 17.36; H103 3.92 8.15 16.44; H104 3.29 6.58 16.34", "the path's end": "In5 5.29 3.02 14.33; N7 5.06 5.06 14.54; In10 6.96 5.88 14.33; N12 7.18 7.92 14.55; In13 5.27 8.73 14.35; N24 8.16 5.05 12.76; In25 4.06 5.74 12.78; H97 4.02 7.13 15.85; C98 4.06 7.66 16.81; C99 5.21 7.14 17.65; H100 5.20 7.58 18.65; H101 5.14 6.05 17.76; H102 6.17 7.37 17.20; H103 4.12 8.75 16.66; H104 3.08 7.49 17.26"}, "run_times": ["relaxations with the learned potential PET-MAD and D3(BJ) (104 atoms): 95 s on 8 vCPUs (Intel Xeon).", "search for the step's paths with the learned potential PET-MAD and D3(BJ) (104 atoms): 2,999 s on 16 vCPUs (AMD EPYC).", "r²SCAN+rVV10 relaxation in our DFT code, with the learned potential PET-MAD choosing the steps, 3 runs (96 to 104 atoms): 59 to 201 s each on 16 vCPUs (AMD EPYC, Intel Xeon, Intel Xeon 6975P-C).", "r²SCAN+rVV10 single point in our DFT code, with a search for lower electronic states, 10 runs (96 to 104 atoms): 118 to 439 s each on 16 vCPUs (AMD EPYC, Intel Xeon).", "r²SCAN+rVV10 search for saddles and their ends in our DFT code, with the learned potential PET-MAD choosing the steps (104 atoms): 1,810 s on 16 vCPUs (AMD EPYC).", "r²SCAN+rVV10 relaxation of a molecule in our DFT code, with the learned potential PET-MAD choosing the steps (8 atoms): 23 s on 8 vCPUs (AMD EPYC).", "r²SCAN+rVV10 single point of a molecule in our DFT code, with a search for lower electronic states (8 atoms): 36 s on 8 vCPUs (AMD EPYC 9755).", "rev-vdW-DF2 single point of a molecule in our DFT code, with a search for lower electronic states (8 atoms): 39 s on 8 vCPUs (Intel Xeon).", "RPBE single point of a molecule in our DFT code, with a search for lower electronic states (8 atoms): 11 s on 8 vCPUs (AMD EPYC 9755).", "HSE06-D3(BJ) single point of a molecule in our DFT code, with a search for lower electronic states (8 atoms): 18 s on 8 vCPUs (AMD EPYC).", "rev-vdW-DF2 single point in our DFT code, with a search for lower electronic states, 2 runs (104 atoms): 150 to 184 s each on 16 vCPUs (AMD EPYC, Intel Xeon 6975P-C).", "RPBE single point in our DFT code, with a search for lower electronic states, 2 runs (104 atoms): 71 to 93 s each on 16 vCPUs (AMD EPYC, Intel Xeon 6975P-C).", "HSE06-D3(BJ) single point in our DFT code, with a search for lower electronic states, 2 runs (104 atoms): 23 s each on one H100.", "rev-vdW-DF2 single points on 4 structures in our DFT code, with a search for lower electronic states (104 atoms): 1,139 s on 16 vCPUs (Intel Xeon Platinum 8259CL).", "RPBE single points on 4 structures in our DFT code, with a search for lower electronic states (104 atoms): 378 s on 16 vCPUs (AMD EPYC).", "HSE06-D3(BJ) single points on 4 structures in our DFT code, with a search for lower electronic states (104 atoms): 86 s on one H100.", "r²SCAN+rVV10 force constants by finite differences in our DFT code, 6 runs (96 to 104 atoms): 530 to 5,616 s each on 16 vCPUs (AMD EPYC, Intel Xeon, Intel Xeon 6975P-C).", "r²SCAN+rVV10 force constants by finite differences in our DFT code (8 atoms): 256 s on 8 vCPUs (AMD EPYC 9755).", "ωB97M-V single point in our DFT code, with a search for lower electronic states (104 atoms): 61 s on one H100."]}